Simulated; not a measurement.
{"formula": "FeOs2O8", "space_group": "P-3", "property": "band gap", "method": {"name": "HSE06, without phonons or spin–orbit coupling", "program": "dft", "known_error": "In our tests HSE06 and r²SCAN disagreed on which magnets are half-metals, as on Co₂MnSi and Co₂FeSi, and we have no test of one spin's gap against measurement."}, "notes": ["HSE06 exaggerates a metal's splitting of the spins, and can make a half-metal of one that really has no such gap, or no moments.", "The calculation keeps the crystal's symmetry, so it could miss a gap that needs orbitals or charges to order, or atoms to pair.", "Spin–orbit coupling, which is left out, can open a gap in a partly filled 4d or 5d shell.", "The remaining notes are on the crystal's structure and ground state.", "Without a U, r²SCAN+rVV10 can turn an insulating oxide or halide with moments into a metal.", "The magnetic orders were compared without spin–orbit coupling, which is strong on Os, and can change which is lowest.", "r²SCAN+rVV10 can give a metal moments that are too large, or that the real one lacks, and can choose the wrong order."], "caution": "The crystal's structure or ground state is in some doubt; see the notes after the results.", "values": {"band_gap_eV": 0.0, "gap_of_one_spin_eV": 3.9}, "structure": {"cell": {"a": 5.144, "c": 6.994}, "sites": [["Fe", "1a", 0, 0, 0], ["Os", "2d", "1/3", "2/3", 0.2627], ["O", "2d", "1/3", "2/3", 0.5069], ["O", "6g", 0.0397, 0.3302, 0.1658]], "relaxed_in": "r²SCAN+rVV10", "starting_structure": "a calculated one, made by putting other elements into a structure from the Materials Project or the Crystallography Open Database and relaxing it with the learned potential PET-OMat"}, "ground_state": {"method": "r²SCAN+rVV10", "program": "dft", "energy_above_hull_meV_per_atom": 164, "band_gap_eV": 0.0, "band_gap_with_spin_orbit_eV": 0.0, "magnetic_order": "ferrimagnetic", "kind_of_order_is_decided_in_this_method": false}, "notes_on_the_results": {"notes": ["It is a half-metal in HSE06: the majority spin has a gap of 3.90 eV, with the Fermi level about 2.6 eV above the gap's lower edge.", "In r²SCAN+rVV10 it is a half-metal too.", "The remaining notes are on the crystal's structure and ground state.", "The magnetic order is undecided, since the lowest states are too close to rank with confidence."]}, "run_times": {"this_property": ["HSE06 single point with band energies, 2 runs (11 atoms, 81 k-points, bands at 12 k-points, spin-polarised): 45 to 62 s each on 16 vCPUs (AMD EPYC).", "PBEsol+U single point, 4 runs (11 atoms, 18 k-points, spin-polarised): 3 to 10 s each on 4 vCPUs (Intel Xeon), summing to 25 s.", "PBEsol+U search for the lowest filling of the orbitals (11 atoms, 18 k-points, spin-polarised, light settings): 22 s on 4 vCPUs (AMD EPYC 9R45).", "Together these used 32 vCPU-minutes."]}}